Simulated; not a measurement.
{"formula": "AgTaO(SeO3)2", "space_group": "Cmcm", "property": "Bader charges", "method": {"name": "r²SCAN+rVV10, with Bader's analysis of the density", "program": "our DFT code", "known_error": "In our tests on over 100 crystals, our DFT code's and VASP's mean charges of an element differed by 0.01 e in the median, and by about 0.3 e at most, in perchlorates, where our DFT code's match a calculation with all the electrons."}, "notes": ["Sites are numbered by element in the order of the structure's list, and are given only where an element's atoms differ by 0.05 e or more.", "A Bader charge is not an oxidation state: in a salt it's usually smaller, and in an alloy it also counts how the atoms share the space.", "Our own script averages the atoms' charges, and gives any maximum of the density on a bond between two like atoms of a non-metal or metalloid to those atoms.", "The values leave out spin–orbit coupling.", "The remaining notes are on the crystal's structure and ground state.", "r²SCAN+rVV10 puts Cu's and Ag's filled d levels too high, so such a compound's gap is typically 0.8 to 1.5 eV too narrow, and can close.", "With spin–orbit coupling a gap in r²SCAN+rVV10 is usually too narrow, so it needn't be nearer the real one than the gap without."], "structure": {"cell": {"a": 10.675, "b": 7.766, "c": 7.28}, "sites": [["Ag", "4a", 0, 0, 0], ["Ta", "4b", 0, 0.5, 0], ["Se", "8g", 0.2128, 0.2368, 0.25], ["O", "4c", 0, 0.5838, 0.25], ["O", "8g", 0.1469, 0.0425, 0.25], ["O", "16h", 0.1317, 0.3291, 0.0656]], "relaxed_in": "r²SCAN+rVV10", "starting_structure": "a measured one from the Crystallography Open Database"}, "values": {"mean_charges_e": {"Ag": 0.75, "Ta": 3.07, "Se": 2.15, "O": -1.16}, "charges_of_unlike_sites_e": {"O1": -1.21, "O2": -1.1, "O3": -1.18}, "mean_basin_volumes_Å3": {"Ag": 19.8, "Ta": 9.0, "Se": 13.2, "O": 13.7}}, "ground_state": {"method": "r²SCAN+rVV10", "program": "our DFT code", "energy_above_hull_meV_per_atom": 0, "magnetic_order": "none"}, "run_times": {"this_property": ["Our DFT code, r²SCAN+rVV10 single point with Bader charges (22 atoms, 128 k-points): 10 s on 16 vCPUs (AMD EPYC)."]}}